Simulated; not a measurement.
{"formula": "BiOCl", "space_group": "P4/nmm", "property": "self-trapping of a carrier as a small polaron", "of": {"carrier": "electron"}, "method": {"name": "r²SCAN+rVV10 supercell at one k-point, searched from several distortions in PBEsol, with the carrier's self-interaction avoided by taking its energy from an orbital of the distorted, neutral cell and its forces from a run with a twentieth of it, and corrected for the cell's size", "program": "VASP 6.6.1, with our DFT code for the permittivities, and pydefect 0.10.1 for the correction", "known_error": "In 34 cases in oxides and halides, of which only three were free holes, it agreed with measurement on whether a carrier traps itself."}, "notes": ["A starting distortion around a single atom was calculated for Bi, and for no other element.", "The values leave out spin–orbit coupling.", "The remaining notes are on the crystal's structure and ground state.", "Without spin–orbit coupling, a wide gap in r²SCAN+rVV10 of an oxide of Bi is typically within about 10% of the measured edge of absorption.", "With spin–orbit coupling a gap in r²SCAN+rVV10 is usually too narrow, so it needn't be nearer the real one than the gap without."], "values": {"trapping_energy_eV": 0.0}, "structure": {"origin_choice": 2, "cell": {"a": 3.887, "c": 7.377}, "sites": [["Bi", "2c", 0.25, 0.25, 0.17], ["O", "2a", 0.75, 0.25, 0], ["Cl", "2c", 0.25, 0.25, 0.6492]], "relaxed_in": "r²SCAN+rVV10", "starting_structure": "a measured one from the Crystallography Open Database"}, "ground_state": {"method": "r²SCAN+rVV10", "program": "our DFT code", "energy_above_hull_meV_per_atom": 0, "magnetic_order": "none"}, "notes_on_the_results": {"notes": ["The supercell has 48 atoms, and its images lie 10.7 Å apart. In that cell, at one mean-value k-point, away from Γ, VASP relaxed three starting distortions with PBEsol, in which none bound the electron, and then the likeliest that hadn't stayed localised with r²SCAN+rVV10. In r²SCAN+rVV10, at that k-point, the undistorted cell's lowest empty orbital is 74% on Bi and 21% on O, counting only what lies within spheres about the atoms, which would miss much of it if it is s-like.", "No self-trapped electron was found. Held on a single Bi (one with 4 Cl and 4 O neighbours), it costs 0.9 eV more than a free one in PBEsol. From the likeliest other starting structure it spread too far to count as localised in both functionals, even when the forces that it exerts on the atoms were artificially increased. So the trapping energy is given as 0. A large polaron, wider than the cell, isn't ruled out."]}, "run_times": {"this_property": ["Our DFT code, r²SCAN single point, 2 runs (6 atoms): 3 s (72 k-points) and 6 s (384 k-points) on 4 vCPUs (AMD EPYC).", "Our DFT code, r²SCAN single point with band energies, 4 runs (6 atoms, 72 k-points): from 4 s (bands at 10 k-points) to 7 s (bands at 51 k-points) on 4 vCPUs (AMD EPYC), summing to 22 s.", "Our DFT code, r²SCAN DFPT Γ-point phonons, permittivity and Born charges with their ground state (6 atoms, 72 k-points, further k-points of its own for the field's response): 26 s on 4 vCPUs (AMD EPYC).", "Our DFT code, r²SCAN DFPT Γ-point phonons with their ground state (6 atoms, 300 k-points): 18 s on 16 vCPUs (AMD EPYC).", "pydefect, finite-size charge corrections, 3 runs: 2 to 4 s each on 4 vCPUs (AMD EPYC), summing to 9 s."]}}